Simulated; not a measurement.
{"subject": "Segregation of O as an interstitial to the coincidence interface of Si-terminated CoSi2(111) with two sheets of graphene", "series": ["Guests as interstitials at the coincidence interface of Si-terminated CoSi2(111) with two sheets of graphene, in which the guest changes", "O as an interstitial at the interfaces of CoSi2 (fluorite), in which the other material or the faces that meet changes"], "method": "Plane-wave PAW r²SCAN+rVV10, at a cutoff of 540 eV, with no spin–orbit coupling, zero-point energy or entropy. The periodic cell has 192 sites and one guest for every 1.10 nm² of the interface, 11.3 Å from its images. Its size is fixed, and its second interface, whose atoms are held, is 13.9 Å away across the CoSi2. The learned potential PET-MAD proposed forms at the interface from 60 starts. r²SCAN+rVV10 relaxed 6 of those forms, mostly the likeliest to be lowest. The perfect crystal, in a cell of 96 sites, was searched likewise. Throughout, the perfect crystal included, the guest is an added atom. It may prefer another sort of site, which isn't compared here. A guest beside a vacancy wasn't tried, and a large one may lie lower there. Nor was it tried on the sites of the C or inside that, where it may lie lower. Relaxations ran to 0.015 eV/Å, looser than the program's default, on 4 k-points with a Gaussian smearing of 0.25 eV. Each energy is a single point on 27 k-points, at a smearing of 0.15 eV, with a search for lower electronic states, extrapolated to no smearing. In those the program solves a few k-points and interpolates to the rest, which isn't its default, and the search's trials take a coarser mesh. The other cells' meshes are about as dense. The other methods are such single points on r²SCAN+rVV10's lowest structures, scaled to their own volume of CoSi2: rev-vdW-DF2 (510 eV, lengths × 1.0081) and RPBE+D4 (510 eV, lengths × 0.994). Neighbours are an element's atoms up to 1.25 times as far as its nearest. A segregation energy is a form's energy less that of the guest's lowest form in the perfect crystal, so a negative one means that the interface binds it. Whether the guest would dissolve or precipitate isn't tested.", "known_errors": "In our tests on 6 cases at interfaces, twice the area moved the lowest segregation energy by 0.04 eV on average (8% of the mean size, and at most 0.11 eV), and the change in the work of separation by 0.07 eV on average (8% of the mean size, and at most 0.18 eV). Harder searches on other potentials found a form over 0.05 eV lower, in the bulk or at the interface, in none of 20 random cases, and on the faces in 4 of 20. None of those tests had a compound wire or SiO2. An added guest in a conducting compound has many forms. ", "lab_check": "Too few measurements could be compared to pass or fail our segregation energies at interfaces. Against the only one, a loosely measured enthalpy at Al's interface with Al₂O₃, r²SCAN bound the guest too weakly, by 57% of the measured size.", "clean_interface": {"method": "r²SCAN+rVV10", "surface_cells_of_wire_and_partner": [3, 7], "angle_between_their_shortest_lattice_vectors_deg": 10.9, "wire_strain_percent": 0, "partner_principal_strains_percent": [0.1, 0.1], "wire_thickness_A": 13.9, "partner_thickness_A": 6.7, "wire_atoms_in_a_full_layer": 27, "wire_atoms_added_at_the_interface": 0, "wires_outer_layers": [{"atoms": 27, "spacing_from_the_partners_first_layer_A": 4.1}], "pairs_across_the_interface": {"Co-C": {"shortest_A": 4.15}, "Si-C": {"shortest_A": 3.4}}, "a_layer_of_the_wire": "It has 3 planes, over which its values are means. The outermost plane is 3.41 Å from the partner's first layer.", "work_of_separation_J_m2": 0.4, "work_of_parting_one_layer_within_the_wire_J_m2": 3.67, "found_by": "learned potentials' searches over translations and the number of the wire's formula units, with the lowest forms relaxed in r²SCAN+rVV10. The orientation and termination were chosen, and the interface was kept sharp."}, "in_the_perfect_crystal": [{"form": "interstitial", "r²SCAN+rVV10": {"nearest_site_of_the_clean_cell_A": 1.33, "guest_to_neighbours_A": {"Si": [1.65, 1.65], "Co": [1.97, 1.97]}, "guest_Voronoi_volume_A3": 10.3, "largest_move_of_the_host_A": 0.32, "guest_Bader_charge_e": -1.7}}], "at_the_interface": [{"form": "interstitial, 0.7 Å from the plane", "such_places_per_nm2": 8.2, "r²SCAN+rVV10": {"nearest_site_of_the_clean_cell_A": 1.54, "guest_to_neighbours_A": {"Si": [1.61], "Co": [1.91]}, "guest_Voronoi_volume_A3": 15.9, "largest_move_of_the_host_A": 0.14, "guest_Bader_charge_e": -1.4, "segregation_energy_eV": -1.47}}, {"form": "interstitial, 0.7 Å from the plane", "such_places_per_nm2": 8.2, "r²SCAN+rVV10": {"nearest_site_of_the_clean_cell_A": 1.54, "guest_to_neighbours_A": {"Si": [1.61], "Co": [1.91]}, "guest_Voronoi_volume_A3": 16.2, "largest_move_of_the_host_A": 0.14, "guest_Bader_charge_e": -1.41, "segregation_energy_eV": -1.45}}, {"form": "interstitial, 0.7 Å from the plane", "such_places_per_nm2": 8.2, "r²SCAN+rVV10": {"nearest_site_of_the_clean_cell_A": 1.55, "guest_to_neighbours_A": {"Si": [1.61], "Co": [1.91]}, "guest_Voronoi_volume_A3": 16.2, "largest_move_of_the_host_A": 0.15, "guest_Bader_charge_e": -1.41, "segregation_energy_eV": -1.45}}, {"form": "interstitial, 0.8 Å from the plane", "such_places_per_nm2": 8.2, "r²SCAN+rVV10": {"nearest_site_of_the_clean_cell_A": 1.75, "guest_to_neighbours_A": {"Si": [1.81, 1.82], "Co": [1.96]}, "guest_Voronoi_volume_A3": 14.0, "largest_move_of_the_host_A": 0.33, "guest_Bader_charge_e": -1.51, "segregation_energy_eV": -0.93}}, {"form": "interstitial, 0.8 Å from the plane", "such_places_per_nm2": 8.2, "r²SCAN+rVV10": {"nearest_site_of_the_clean_cell_A": 1.73, "guest_to_neighbours_A": {"Si": [1.81, 1.82], "Co": [1.96]}, "guest_Voronoi_volume_A3": 14.2, "largest_move_of_the_host_A": 0.32, "guest_Bader_charge_e": -1.51, "segregation_energy_eV": -0.92}}, {"form": "interstitial, 0.8 Å from the plane", "such_places_per_nm2": 8.2, "r²SCAN+rVV10": {"nearest_site_of_the_clean_cell_A": 1.74, "guest_to_neighbours_A": {"Si": [1.81, 1.82], "Co": [1.96]}, "guest_Voronoi_volume_A3": 14.1, "largest_move_of_the_host_A": 0.33, "guest_Bader_charge_e": -1.51, "segregation_energy_eV": -0.91}}], "lowest_form": {"segregation_energy_eV": {"r²SCAN+rVV10": -1.47, "rev-vdW-DF2": -1.36, "RPBE+D4": -1.86}, "agreement": "The methods agree on the sign. In r²SCAN+rVV10, rev-vdW-DF2 and RPBE+D4 the interface binds the guest. They span 0.50 eV, or 27% of the largest."}, "cohesion": {"method": "The cell is parted between its two materials by 13 Å of vacuum, with a dipole correction, and relaxed. The change in the work of separation is the guest's energy on the faces less that in its lowest form at the interface (Rice and Wang's measure), so a positive one strengthens it and a negative one embrittles it. This is ideal brittle parting, with no plasticity, and it matters only as far as the guest gathers there. r²SCAN+rVV10 relaxed 2 of the potential's forms on the faces. The two materials stay joined at the cell's second interface.", "lab_check": "This sort missed its lab check, of the sign of a guest's effect on adhesion. With the guest in the lowest form that counted on either face, r²SCAN (in some cases r²SCAN+rVV10) had the right sign in 12 of 13 cases where it lowers a measured adhesion, and in 6 of 11 where it raises one (3 of 11 before we found values on oxides' faces unsound, and stopped counting them). With the guest kept on the wire's face those were 9 of 13 and 9 of 11. Most of the measurements are loose, and a bare face can be far more reactive than a real one.", "with_the_guest_on_the_face_of_the_wire": {"form": "added, 1.1 Å beyond the outermost plane of the face of CoSi2", "r²SCAN+rVV10": {"guest_to_neighbours_A": {"Si": [1.61], "Co": [1.94]}, "largest_move_of_the_host_A": 0.18, "guest_Bader_charge_e": -1.39, "change_in_work_function_eV": 0.17, "segregation_energy_eV": -1.55}, "change_in_work_of_separation_eV_per_guest": {"r²SCAN+rVV10": -0.08, "rev-vdW-DF2": -0.1, "RPBE+D4": -0.12}, "at_this_coverage": {"r²SCAN+rVV10": {"J_m2": -0.01, "percent_of_the_clean_work": -2.9}}, "agreement": "The methods agree on the sign. In r²SCAN+rVV10, rev-vdW-DF2 and RPBE+D4 it lowers the work of separation of the interface. They span 0.04 eV, or 33% of the largest."}, "with_the_guest_on_the_face_of_the_other_material": {"form": "added, 1.6 Å beyond the outermost plane of the face of C", "r²SCAN+rVV10": {"guest_to_neighbours_A": {"C": [1.45, 1.45]}, "largest_move_of_the_host_A": 0.41, "guest_Bader_charge_e": -0.87, "change_in_work_function_eV": 0.33, "segregation_energy_eV": 2.09}, "change_in_work_of_separation_eV_per_guest": {"r²SCAN+rVV10": 3.56, "rev-vdW-DF2": 3.32, "RPBE+D4": 3.52}, "at_this_coverage": {"r²SCAN+rVV10": {"J_m2": 0.52, "percent_of_the_clean_work": 129.9}}, "agreement": "The methods agree on the sign. In r²SCAN+rVV10, rev-vdW-DF2 and RPBE+D4 it raises the work of this parting, which isn't the easiest. They span 0.24 eV, or 7% of the largest."}}, "structure": {"about": "The lowest form at the interface, relaxed in r²SCAN+rVV10, in Å, from the guest outwards. The interface is normal to z.", "cell": [[5.63, 9.751, 0.0], [-11.259, 0.0, 0.0], [0.0, 0.0, 20.642]], "atoms": "O 0.00 0.00 0.00; Si 1.11 -0.65 -0.97; Co -0.92 0.52 -1.59; C 0.96 -0.64 2.49; C -0.38 -1.11 2.48; C 1.23 0.75 2.47; C -1.45 -0.18 2.46; C 0.16 1.68 2.45; C -1.18 1.21 2.45; Si -0.90 2.75 -1.07; Si 1.00 1.57 -2.47; Si -2.84 -0.61 -1.07; Si -0.87 -1.67 -2.47; Co 2.87 0.48 -1.74; Co 1.01 -2.74 -1.74; C 2.03 -1.57 2.44; C -0.65 -2.50 2.44; C 2.57 1.21 2.43; C -2.79 -0.64 2.42; C 0.42 3.07 2.41; C -2.25 2.14 2.40; Si -2.75 1.58 -2.46; Si 2.88 2.65 -1.07; Si -0.90 0.51 -3.94; Si -0.87 -3.84 -1.07; Si 2.91 -1.69 -2.49; C 1.76 -2.96 2.42; C 0.42 -3.43 2.41; Co 1.00 3.73 -1.70; Co -2.74 -2.75 -1.70; C 3.37 -1.11 2.41; C -1.99 -2.96 2.40; C 3.64 0.29 2.41; C -3.06 -2.03 2.40; C 2.84 2.61 2.40; C -3.86 0.29 2.39; C 1.76 3.54 2.39; C -3.60 1.68 2.39; C -0.65 4.00 2.39; C -1.99 3.54 2.39; Si 4.75 -0.59 -1.07; Si 2.88 -3.84 -1.07; Si 2.87 0.49 -4.01; Co -2.77 3.75 -1.71; Si 1.00 -2.75 -4.01; Co -4.64 0.51 -1.71; Co 0.98 1.57 -4.75; Co -0.88 -1.65 -4.75; C 2.84 -3.89 2.39; C 0.16 -4.82 2.38; C 4.45 -2.03 2.38; C -2.26 -4.36 2.38; Si -0.88 4.84 -2.48; Si -4.64 -1.67 -2.48; Si 0.99 3.74 -3.99; C 4.98 0.75 2.38; Si -2.76 -2.75 -3.99; Si 4.75 1.58 -2.48; C -4.40 -2.50 2.37; Si 0.99 -0.58 -5.51; C 4.18 3.07 2.38; C -5.20 -0.18 2.38; Co -2.76 1.58 -4.76; C -0.07 0.35 5.73; Co 2.87 -1.67 -4.78; C 1.00 -0.58 5.73; C -1.41 -0.11 5.72; C 0.20 1.75 5.73; C 0.74 -1.97 5.73; Si -4.62 -3.84 -1.04; Si 2.87 4.83 -2.45; Si -2.76 3.75 -3.99; Si -4.63 0.50 -4.00; C 5.25 2.14 2.37; C -1.68 -1.50 5.72; C -5.47 -1.57 2.38; Si -0.89 2.66 -5.50; Si -2.76 -0.58 -5.49; C 2.34 -0.11 5.73; C -0.60 -2.43 5.73; Co 4.75 3.75 -1.71; C -2.48 0.82 5.72; C 1.54 2.21 5.72; C -0.87 2.67 5.73; C 2.61 1.28 5.72; C -3.60 -4.82 2.37; C -4.67 -3.89 2.37; C -2.21 2.21 5.73; C 1.81 -2.90 5.72; C 4.45 4.47 2.38; Si 2.86 2.66 -5.49; C 3.42 -1.04 5.73; Si -0.89 -3.83 -5.49; C -3.02 -1.97 5.72; Co -0.88 4.83 -4.77; Co -4.63 -1.67 -4.77; C -3.82 0.35 5.72; Co 4.75 1.59 -4.77; C -0.87 -3.83 5.73; C 3.15 -2.43 5.72; C 1.81 3.60 5.72; C -0.60 4.07 5.73; C -4.09 -1.04 5.72; C 3.95 1.75 5.72; Si 6.61 2.67 -1.05; Si 4.75 3.75 -3.99; Co -6.49 -2.76 -1.72; Si 4.75 -0.58 -5.50; Si 2.87 -3.84 -5.50; Si -0.87 -1.66 -7.05; Si 1.00 1.59 -7.06; C -3.29 3.14 5.73; C 1.54 -4.29 5.72; C 0.74 4.53 5.73; Co 2.87 4.83 -4.76; C -3.29 -3.36 5.73; C 0.20 -4.75 5.73; C 4.76 -0.58 5.73; C 6.59 2.61 2.37; C -2.21 -4.29 5.73; C 5.03 0.82 5.73; C 3.15 4.07 5.72; Si -2.75 1.59 -7.06; C 4.22 3.14 5.72; C -6.01 -4.36 2.37; Si 2.88 -1.66 -7.07; Co 1.00 -0.58 -7.80; C -5.43 -1.50 5.73; Si -6.51 -2.75 -4.01; Si -4.63 -3.84 -5.50; C -7.08 -3.43 2.38; Co -2.75 -0.58 -7.80; C 6.86 4.00 2.37; Co -0.87 2.67 -7.80; C -4.63 -3.83 5.73; Si 6.62 4.83 -2.47; C -5.70 -2.90 5.73; Si -4.63 -1.66 -7.07; Si -0.87 4.84 -7.07; Si -0.87 0.50 -8.57; C 6.37 1.28 5.73; Si 4.76 1.59 -7.07; Co -0.87 -3.82 -7.80; Co 2.88 2.67 -7.79; C 5.56 3.60 5.73; Si 6.63 2.66 -5.50; Si 2.88 4.84 -7.06; Si 1.00 -2.74 -8.58; Si 2.88 0.51 -8.58; Co 2.88 -3.83 -7.80; Co 4.76 -0.58 -7.80; C 6.63 2.67 5.73; Si -0.87 -1.66 9.13; Si 1.00 1.59 9.13; Si -2.75 -2.74 -8.57; Si 1.00 3.76 -8.57; Co 6.62 4.83 -4.77; C 8.20 4.47 2.38; Si -2.75 1.59 9.13; C -7.04 -3.36 5.72; Si 2.88 -1.66 9.13; Si -4.63 0.51 -8.57; Si -2.75 3.76 -8.57; Co -0.87 0.51 9.79; Co -4.62 -3.83 -7.80; Si 1.00 -0.58 -10.09; Co 1.01 -2.74 9.79; Co 2.88 0.51 9.79; Si -4.63 -1.66 9.13; Si -0.87 4.84 9.13; Si 4.76 1.59 9.13; C -7.31 -4.75 5.72; Si -2.75 -0.58 -10.09; Si -0.87 2.67 -10.10; Si 4.75 3.76 -8.57; Co -2.75 -2.74 9.79; Co 1.01 3.76 9.79; Co 6.63 2.67 -7.80; Si 2.88 4.84 9.13; Si 2.88 2.67 -10.09; Si -0.87 -3.83 -10.10; Co -4.62 0.51 9.79; Si 6.63 4.84 -7.07; Co -2.75 3.76 9.79; C 8.24 4.53 5.72; Si -6.50 -2.74 -8.57; Si 2.88 -3.83 -10.09; Si 4.76 -0.58 -10.10; Co 4.76 3.76 9.79; Si -4.63 -3.83 -10.09; Co -6.50 -2.74 9.79; Si 6.63 4.84 9.13; Si 6.63 2.67 -10.09"}, "run_times": ["r²SCAN+rVV10 stresses of the perfect crystal, for its lattice, in the DFT code (3 atoms): 8 s on 16 vCPUs (AMD EPYC).", "relaxations with the learned potential PET-MAD, which propose the guest's sites, 3 runs (96 to 192 atoms): 283 to 520 s each on 16 vCPUs (AMD EPYC, Intel Xeon).", "r²SCAN+rVV10 relaxation, 11 runs (96 to 193 atoms): 106 to 2,677 s each on 8 vCPUs (AMD EPYC, Intel Xeon).", "r²SCAN+rVV10 single point, with a search for lower electronic states, in the DFT code, 2 runs (96 to 97 atoms): 670 to 689 s each on 8 vCPUs (AMD EPYC).", "rev-vdW-DF2 stresses of the perfect crystal, for its lattice, in the DFT code (3 atoms): 11 s on 16 vCPUs (AMD EPYC).", "rev-vdW-DF2 single point, with a search for lower electronic states, in the DFT code, 2 runs (96 to 97 atoms): 341 to 486 s each on 8 vCPUs (AMD EPYC, Intel Xeon).", "RPBE+D4 stresses of the perfect crystal, for its lattice, in the DFT code (3 atoms): 8 s on 16 vCPUs (AMD EPYC).", "RPBE+D4 single point, with a search for lower electronic states, in the DFT code, 2 runs (96 to 97 atoms): 284 to 314 s each on 8 vCPUs (AMD EPYC).", "r²SCAN+rVV10 single point, with a search for lower electronic states, in the DFT code (192 atoms): 779 s on 16 vCPUs (AMD EPYC).", "r²SCAN+rVV10 single point, with a search for lower electronic states, in the DFT code, 9 runs (192 to 193 atoms): 35 to 58 s each on one H200.", "rev-vdW-DF2 single point, with a search for lower electronic states, in the DFT code, 5 runs (192 to 193 atoms): 21 to 37 s each on one H200.", "RPBE+D4 single point, with a search for lower electronic states, in the DFT code, 5 runs (192 to 193 atoms): 21 to 28 s each on one H200.", "r²SCAN+rVV10 relaxation, 4 runs (192 to 193 atoms): 22 to 40 s each on one H200."]}